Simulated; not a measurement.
{"reaction": "Ir(thd)(C2H4)2 + NH3 → Ir(NH2)(C2H4)2 + Hthd", "what": "Exchange of thd in bis(ethylene)(2,2,6,6-tetramethyl-3,5-heptanedionato)iridium with NH3, in the gas", "ligands": {"thd": "2,2,6,6-tetramethyl-3,5-heptanedionato", "C2H4": "ethylene", "NH2": "amido"}, "about": "Each species is calculated as one uncharged molecule in vacuum, in its lowest form found, whatever its form in a real solid, liquid or vapour. Molecules are chosen to fill series, and some have never been made.", "series": ["Exchange of X in Ir(C2H4)2X with NH3, in the gas"], "method": {"program": "The DFT code, in Gaussian basis sets, with all electrons and scalar relativity (X2C).", "structures": "Shapes, conformers and spins were searched with the learned potential OrbMol-v2. The lowest few of each spin were then relaxed in PBE0-D3(BJ), which also gave the harmonic vibrations. That used x2c-TZVPPall on C and H, and the energies' basis on other atoms.", "energies": "Single points on those structures, each with a search for lower electronic states, in x2c-TZVPPall (quadruple zeta from K on) with added diffuse functions, and with no counterpoise correction. Open shells are unrestricted, and so is a singlet where that lowers it. Each species has the spin that is lowest in ωB97M-V, which is the main method. ωB97M(2) is a double hybrid. Its second-order term can fail badly for a partly filled d shell, above all in the first row.", "thermal_terms": "An ideal gas at 1 bar, of rigid rotors with PBE0-D3(BJ)'s unscaled harmonic vibrations. The entropy of modes under about 100 cm⁻¹ is damped by Grimme's formula. Only one conformer counts, so entropies and free energies of floppy molecules are rough. All the methods share these terms, and the spin–orbit shift.", "charges_and_bond_orders": "Intrinsic charges and spin populations come from the DFT code's own form of intrinsic atomic orbitals, and bond orders are Wiberg–Mayer indices in similar orbitals.", "spin_orbit_coupling": "Its shift is that of self-consistent two-component PBE0, in a triple-zeta basis with spin–orbit core potentials on heavy atoms. A light degenerate radical has its first-order lowering instead, and a free F, Cl or Br atom has its hydride's shift plus that lowering (an atom's from the DFT code's built-in PBE atom)."}, "check_against_measurements": "This reaction counts as unchecked, as the check had too few cases like it. On 30 measured exchange enthalpies (nearly all the mean, per ligand, of replacing all of a centre's halides, methyls or hydrides with HF or water), ωB97M-V is off by a mean of 5 kJ/mol (11%), and passes the marks that were set beforehand.", "check_of_the_search": "Of 139 random reactions that were searched again, with 2.5 times the effort and other random starts, 0 of 263 species and 2 of 32 saddles came out over 4 kJ/mol lower. The largest fall in a barrier was 41 kJ/mol (13%). The reaction enthalpies moved by a mean of 0.1 kJ/mol (0.04%). That leaves out 1 whose repeat hadn't ended.", "products_less_reactants": {"enthalpy_at_298_K_kJ_per_mol": {"ωB97M-V": 172.1, "PBE0-D3(BJ)": 158.1, "r²SCAN-D4": 163.7, "ωB97M(2)": 182.8}, "agreement": "The 4 values agree on its sign. They span 25 kJ/mol, or 14% of ωB97M-V's.", "its_parts_kJ_per_mol": {"ωB97M-V electronic energy": 177.7, "spin–orbit shift": -1.4, "PBE0-D3(BJ) zero-point energy": -0.2, "heating to 298 K": -3.9}, "PBE0-D3(BJ)_entropy_at_298_K_J_per_mol_K": 63, "ωB97M-V_Gibbs_energy_at_1_bar_kJ_per_mol": {"298 K": 153, "500 K": 140, "700 K": 125}, "D3(BJ)_dispersion's_part_of_PBE0's_value_kJ_per_mol": 16.0}, "barrier": {"path": "One step, in the reactant's spin, in which one molecule of the co-reactant binds to the centre, and passes a hydrogen to the leaving ligand's donor atom. No other mechanism was searched, and one may be faster. Any complex of the two reactants isn't calculated here. Where a Lewis acid meets a base such as NH3 or H2O, the barrier from their complex can be higher by 100 kJ/mol or more.", "no_result": "In 32 tries the learned potential OrbMol-v2 found no saddle point that joins these reactants and products. That doesn't show that there is none."}, "species": [{"species": "Ir(thd)(C2H4)2", "name": "bis(ethylene)(2,2,6,6-tetramethyl-3,5-heptanedionato)iridium", "formula": "C15H27IrO2", "spin": "singlet", "spins_tried": ["singlet", "triplet"], "starts_relaxed": {"by the learned potential": 62, "by DFT, until clearly higher": 4}, "in_PBE0-D3(BJ)": {"bonds_to_the_centre": [{"ligand": "thd", "count": 1, "binds": "by 2 of its 2 possible donor atoms", "distances_Å": {"Ir–O": [2.026, 2.027]}, "sum_of_those_bonds'_orders": 0.75, "ligand's_intrinsic_charge_e": -0.45}, {"ligand": "C2H4", "count": 2, "binds": "by 2 of its 2 possible donor atoms", "distances_Å": {"Ir–C": [2.089, 2.09]}, "sum_of_those_bonds'_orders": 1.25, "ligand's_intrinsic_charge_e": -0.16}], "angles_degrees": {"C2H4–Ir–C2H4": [97], "C2H4–Ir–O": [86, 177], "O–Ir–O": [91]}, "centre's_charge_e": {"intrinsic": 0.78, "Bader": 0.82}, "dipole_moment_D": 2.69, "highest_filled_level_eV": -5.7, "orbital_gap_eV": 4.3, "zero_point_energy_kJ_per_mol": 1032.3, "entropy_at_298_K_J_per_mol_K": 622, "strongest_harmonic_infrared_bands_[cm⁻¹,km/mol]": [[1454, 128], [1575, 498], [1617, 478], [3048, 142], [3124, 187]], "atoms_Å": "Ir 0.000 0.000 0.000; C -0.506 -4.325 -1.811; C -1.824 -3.577 -1.595; C -2.774 -3.896 -2.742; C -2.457 -4.028 -0.275; C -1.497 -2.092 -1.462; O -0.688 -1.836 -0.515; C -2.063 -1.149 -2.321; C -1.848 0.229 -2.298; C -2.536 1.152 -3.301; C -3.455 0.425 -4.272; C -3.351 2.175 -2.504; C -1.438 1.874 -4.088; O -1.092 0.846 -1.483; H -0.031 -4.022 -2.747; H -0.696 -5.400 -1.860; H 0.188 -4.130 -0.995; H -2.358 -3.604 -3.708; H -3.742 -3.406 -2.618; H -2.951 -4.972 -2.771; H -1.789 -3.829 0.562; H -2.662 -5.100 -0.312; H -3.401 -3.508 -0.095; H -2.732 -1.522 -3.075; H -4.266 -0.093 -3.756; H -2.913 -0.300 -4.883; H -3.907 1.153 -4.949; H -2.713 2.723 -1.813; H -4.141 1.686 -1.930; H -3.818 2.886 -3.188; H -0.775 2.418 -3.417; H -1.890 2.583 -4.785; H -0.839 1.166 -4.665; C 1.565 -0.993 0.965; C 0.484 -0.838 1.852; H 1.731 -1.951 0.481; H 2.461 -0.393 1.083; H 0.539 -0.117 2.661; H -0.177 -1.678 2.046; C 1.150 1.745 -0.020; C 0.068 1.900 0.867; H 2.156 1.614 0.362; H 1.102 2.193 -1.009; H -0.805 2.467 0.556; H 0.234 1.890 1.939"}}, {"species": "NH3", "name": "ammonia", "formula": "H3N", "smiles": "N", "spin": "singlet"}, {"species": "Ir(NH2)(C2H4)2", "name": "amidobis(ethylene)iridium", "formula": "C4H10IrN", "spin": "singlet", "spins_tried": ["singlet", "triplet"], "starts_relaxed": {"by the learned potential": 38, "by DFT, until clearly higher": 4}, "in_PBE0-D3(BJ)": {"bonds_to_the_centre": [{"ligand": "NH2", "count": 1, "distances_Å": {"Ir–N": 1.912}, "bond_order": 0.84, "relaxed_force_constant_N_per_m": 368, "ligand's_intrinsic_charge_e": -0.34}, {"ligand": "C2H4", "count": 1, "binds": "by 2 of its 2 possible donor atoms", "distances_Å": {"Ir–C": [2.078, 2.13]}, "sum_of_those_bonds'_orders": 1.13, "ligand's_intrinsic_charge_e": -0.33}, {"ligand": "C2H4", "count": 1, "binds": "by 2 of its 2 possible donor atoms", "distances_Å": {"Ir–C": [2.045, 2.08]}, "sum_of_those_bonds'_orders": 1.45, "ligand's_intrinsic_charge_e": -0.08}], "angles_degrees": {"C2H4–Ir–C2H4": [101], "C2H4–Ir–N": [99, 159]}, "centre's_charge_e": {"intrinsic": 0.75, "Bader": 0.67}, "dipole_moment_D": 0.98, "highest_filled_level_eV": -6.07, "orbital_gap_eV": 4.45, "zero_point_energy_kJ_per_mol": 354.1, "entropy_at_298_K_J_per_mol_K": 378, "strongest_harmonic_infrared_bands_[cm⁻¹,km/mol]": [[501, 20], [648, 71], [668, 89], [1234, 52], [3102, 26]], "atoms_Å": "Ir 0.000 0.000 0.000; N 1.134 0.053 1.538; H 1.475 -0.757 2.043; H 1.202 0.866 2.138; C 0.136 0.231 -2.061; C -1.236 0.141 -1.729; H 0.559 1.211 -2.288; H 0.652 -0.594 -2.542; H -1.778 -0.772 -1.956; H -1.851 1.035 -1.736; C -1.770 -0.718 0.824; C -0.873 -1.783 0.493; H -1.843 -0.411 1.864; H -2.676 -0.561 0.255; H -1.075 -2.412 -0.369; H -0.337 -2.294 1.289"}}, {"species": "Hthd", "name": "2,2,6,6-tetramethyl-3,5-heptanedione (enol)", "formula": "C11H20O2", "smiles": "CC(C)(C)C(=O)/C=C(\\O)C(C)(C)C", "spin": "singlet"}], "run_times": ["search over shapes, conformers and spins, with the learned potential OrbMol-v2, 4 runs (4 to 45 atoms): 11 to 961 s each on 4 vCPUs (AMD EPYC).", "PBE0-D3(BJ) relaxations and vibrations, in the DFT code (45 atoms): 888 s on 32 vCPUs (AMD EPYC).", "single points in four functionals, with PBE0's charges and bond orders, in the DFT code (45 atoms): 304 s on 32 vCPUs (AMD EPYC).", "PBE0-D3(BJ) relaxations and vibrations, in the DFT code (4 atoms): 7 s on 4 vCPUs (AMD EPYC).", "single points in four functionals, with PBE0's charges and bond orders, in the DFT code (4 atoms): 15 s on 4 vCPUs (AMD EPYC).", "PBE0-D3(BJ) relaxations and vibrations, in the DFT code (16 atoms): 595 s on 8 vCPUs (AMD EPYC).", "single points in four functionals, with PBE0's charges and bond orders, in the DFT code (16 atoms): 319 s on 8 vCPUs (AMD EPYC).", "PBE0-D3(BJ) relaxations and vibrations, in the DFT code (33 atoms): 122 s on 16 vCPUs (AMD EPYC).", "single points in four functionals, with PBE0's charges and bond orders, in the DFT code (33 atoms): 116 s on 16 vCPUs (AMD EPYC).", "PBE0 single points without and with spin–orbit coupling, in the DFT code (45 atoms): 44 s on 16 vCPUs (AMD EPYC).", "PBE0 single points without and with spin–orbit coupling, in the DFT code, 2 runs (4 to 16 atoms): 3 to 17 s each on 4 vCPUs (AMD EPYC).", "PBE0 single points without and with spin–orbit coupling, in the DFT code (33 atoms): 37 s on 8 vCPUs (AMD EPYC).", "search for the saddle point, with the learned potential OrbMol-v2 (49 atoms): 2,565 s on 4 vCPUs (AMD EPYC)."]}